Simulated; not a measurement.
{"film": "amorphous In–Ga oxide (In:Ga = 3:1)", "defect": "one added H", "method": "Plane-wave PAW DFT in VASP 6.6.1, with the potentials In_d, Ga_d_GW, Zn, O and H, at 450 eV, in a periodic amorphous cell of about 72 metal atoms, made self-consistent at the one k-point (¼, ¼, ¼). Each run begins with a rough one in PBEsol, which in a charged cell gives a BRMIX warning, as it starts from neutral atoms. Every run is a single point at a structure that r²SCAN relaxed in our DFT code, in a cell that a learned potential had quenched. A defect's structure is a minimum from a search about one site. It needn't be the lowest there, nor its charge the stable one. The cell has one defect for about 100 O, and a uniform background cancels any charge. Its O are matched to the perfect film's by the least movement, which also names any vacant site, and a distance from the defect is from the nearest of that site and its H. r²SCAN and LAK are meta-GGAs, and HSE06 is a screened hybrid. A shift is a core electron's binding energy, as XPS sees it, less its element's mean in the perfect cell. An initial-state shift has no hole, and is that of the depth of r²SCAN's 1s level, for the metals too. A shift with the hole comes from the cost in total energy of taking an electron from one atom's O 1s, In 3d, Ga 2p or Zn 2p shell and out of the cell, while the valence electrons relax, without spin, and the atoms and the other core electrons are held. That cost less the 1s level's depth is set against its mean over eight O, or two atoms of that metal, drawn at random from the perfect cell, and the difference is added to the initial-state shift. A defect's cell is aligned with the perfect one on the levels of the half of the atoms that lie furthest from the defect. The atoms described are any hydroxyl's O, the nearest metal to any H on metal and, where electrons are trapped, the nearby metal or pair of metals whose spheres gain most s electrons in r²SCAN. Beside an H, those must also match the metals that hold the electrons in our DFT code. If that leaves no O or no metal, the most changed one is added, which is that within 4 Å whose 1s level the defect moves most, up or down. In, Ga and Zn count as bonded to O within 2.65, 2.35 and 2.5 Å, and to H within 2.45, 2.2 and 2.25, and H to O within 1.3.", "film's_making": "The film is modelled by 8 cubic, periodic and stoichiometric cells of 180 atoms, with no surface and no hydrogen of their own. A learned potential cooled each from a melt, at 10 K/ps from 1,900 to 700 K, at no pressure. r²SCAN relaxed the cells to zero pressure, though a cube keeps a shear stress of about 1 GPa, and aged them: it put a vacancy (neutral, and +2) or a proton at each O, or a hydride beside each metal atom, relaxed, undid that and relaxed again, and kept any form that was over 0.04 eV lower with no O–O or metal–metal bond. A wider search can still find lower ones. A sputtered or ALD film isn't made so, and its structure may differ.", "known_errors": "An initial-state shift can have the wrong sign beside a defect: in our first 450 or so defects, r²SCAN's hole added 0.4 to 1.0 eV at a hydroxyl, and took 0.3 to 1.0 eV from a metal with trapped electrons, 0.2 ± 0.1 from a hydride's metal and 0.1 ± 0.2 from an O beside a vacancy. Beside a charged defect that was alone, with no free carriers, the shifts would be roughly 0.2 eV higher for each positive charge and lower for each negative one, which can be 100% of them, and that isn't added. The few drawn atoms leave the zero of the shifts with a hole unsure by about 0.04 eV, or 8% of a shift of 0.5 eV. In five defects' cells, a cutoff of 600 eV or four k-points moved r²SCAN's shifts by at most 0.01 eV, or 2% of their mean size. Between gases, such shifts were within about 5% of those of PySCF with all electrons, though each metal had only two or three gases. No larger cell was tried, and no second code has repeated a film.", "lab_check": "Against hydroxyls' measured O 1s shifts in eight crystalline hydroxides and oxyhydroxides, r²SCAN's were 14% (0.16 eV) off on average, mostly too small, which passes our bar of 25%. LAK's and HSE06's were 12% off. In amorphous InGaZnO₄, ZnGa₂O₄ and ZnAl₂O₄, seven separations of O 1s from a metal's line, less the same in that metal's own oxide, were 92% (0.23 eV) off in r²SCAN, which misses that bar, though the sources themselves scatter by 0.1 to 0.3 eV. The shifts of metal–metal bonds in GaSe and InSe had the right sign and were 33% too small, but are too few for a test. No shift at a vacancy or a hydride was checked.", "series": "XPS shifts: added H atoms in amorphous In–Ga oxide (In:Ga = 3:1)", "cell": {"name": "cell 1, site 148", "atoms_with_no_defect": "In54 Ga18 O108", "side_Å": 13.27, "film's_density_g/cm³": 6.51}, "charge": "−1", "hydrogen_is": "a hydroxyl", "atoms_within_4_Å_of_the_defect_or_described_below,_by_their_numbers_in_this_cell,_xyz_in_Å": "H 180: 0.00 0.00 0.00; O 95: 0.95 0.11 0.14; O 141: -1.24 0.81 -1.88; O 150: -2.08 -0.78 1.00; O 93: -0.69 2.38 0.59; In 40: 1.13 2.23 -0.70; Ga 58: 2.23 -0.70 -1.21; In 37: -0.53 -1.79 2.05; In 0: -2.56 -0.49 -1.03; O 142: 0.72 -1.64 -2.26; O 91: 1.68 0.90 -2.24; O 104: -0.38 0.25 2.92; O 148: 0.05 -3.05 0.37; In 28: -2.04 1.26 1.94; In 30: 2.40 0.24 1.94; O 97: 1.58 -1.78 2.25; O 163: 3.45 0.26 -0.01; In 33: -0.01 0.25 -3.47; O 157: -3.24 1.36 0.08; Ga 63: -0.25 -3.17 -1.49; In 48: -2.05 2.74 -1.02; O 111: -2.05 -2.34 -1.91; O 126: 2.82 -2.36 -0.38; O 172: 1.84 3.19 1.05; Ga 60: 1.90 -3.17 1.00; O 174: -0.21 3.46 -1.96; In 31: 2.88 2.47 3.96", "about_this_form": ["In r²SCAN this form's highest filled level lies over the conduction edge or within 0.3 eV of it, so in a larger cell the band may take its electrons.", "Its H is bonded as at charge +1, and metals nearby trap the two further electrons. Except in Ga-rich films with no In, such forms nearly always lie over their site's form at +1 in HSE06, even with the Fermi level at the conduction edge.", "The film doesn't go back once this defect is undone, so its changes include a lasting rearrangement."], "atoms": [{"line": "O 1s of atom 95", "is": "a hydroxyl's O", "neighbours_(and_how_many_O_each_metal_has)": "Ga at 2.03 Å (6 O), In at 2.29 Å (6 O), In at 2.32 Å (4 O); H at 0.966 Å", "from_the_defect_Å": 0.97, "in_the_perfect_film": "Ga at 2.02 Å (5 O), In at 2.12 Å (5 O), In at 2.12 Å (6 O), In at 2.36 Å (6 O)", "moved_from_there_Å": 3.52, "initial-state_shift_in_r²SCAN_eV": 0.5, "of_which_the_change_from_the_perfect_film_eV": 0.43, "shift_with_the_hole_eV": {"r²SCAN": 1.19, "LAK": 1.31, "HSE06": 1.12}}, {"line": "In 3d of atom 30", "is": "a metal with a share of the trapped electrons", "neighbours": "O at 2.20, 2.22, 2.32 and 2.45 Å; nearest metal In at 3.05 Å", "from_the_defect_Å": 3.1, "in_the_perfect_film": "O at 2.02, 2.12, 2.16, 2.32 and 2.35 Å; nearest metal In at 3.25 Å", "moved_from_there_Å": 0.11, "s_electrons_gained_in_r²SCAN": 0.15, "initial-state_shift_in_r²SCAN_eV": 0.22, "of_which_the_change_from_the_perfect_film_eV": -0.18, "shift_with_the_hole_eV": {"r²SCAN": -0.71, "LAK": -0.72, "HSE06": -0.85}}, {"line": "In 3d of atom 31", "is": "a metal with a share of the trapped electrons", "neighbours": "O at 2.08, 2.10, 2.19, 2.27 and 2.38 Å; nearest metal In at 3.05 Å", "from_the_defect_Å": 5.49, "in_the_perfect_film": "O at 2.09, 2.12, 2.14, 2.14, 2.21 and 2.21 Å; nearest metal In at 3.14 Å", "moved_from_there_Å": 0.31, "s_electrons_gained_in_r²SCAN": 0.05, "initial-state_shift_in_r²SCAN_eV": -0.2, "of_which_the_change_from_the_perfect_film_eV": 0.42, "shift_with_the_hole_eV": {"r²SCAN": -0.8, "LAK": -0.9, "HSE06": -0.91}}], "other_atoms_within_4_Å": {"columns": "the atom (and its neighbours), its distance from the defect in Å, its initial-state shift in r²SCAN, and the change in that from the perfect film, in eV", "rows": ["O 141 (In3) 2.40 -0.51 0.13", "O 150 (In4) 2.44 0.13 0.22", "O 93 (In4) 2.55 -0.45 0.21", "In 40 (6 O) 2.59 0.04 0.47", "Ga 58 (6 O, was 5 O) 2.63 -0.32 -0.11", "In 37 (5 O) 2.78 -0.02 0.23", "In 0 (5 O) 2.80 -0.02 0.17", "O 142 (In2Ga2, was InGa2) 2.88 -0.26 0.39", "O 91 (In3Ga) 2.95 0.08 0.14", "O 104 (In2Ga) 2.96 -0.12 0.77", "O 148 (InGa2) 3.07 -0.19 -0.01", "In 28 (6 O) 3.08 -0.32 0.28", "O 97 (In2Ga) 3.28 -0.47 -0.23", "O 163 (In2Ga) 3.46 -0.64 -0.33", "In 33 (6 O) 3.47 -0.22 0.19", "O 157 (In4) 3.51 -0.08 0.15", "Ga 63 (5 O) 3.51 -0.05 0.27", "In 48 (6 O) 3.57 -0.47 0.07", "O 111 (In3Ga) 3.65 0.50 0.25", "O 126 (Ga3) 3.70 -0.22 -0.26", "O 172 (In3) 3.82 -0.33 0.23", "Ga 60 (5 O) 3.83 -0.27 -0.19", "O 174 (In3Ga) 3.98 0.25 0.05"]}, "initial-state_shifts_in_r²SCAN_of_the_cell's_107_O_other_than_a_hydroxyl's": {"mean_change_from_the_perfect_film_of_the_14_within_4_Å_eV": 0.12, "greatest_eV": {"here": 0.95, "at_the_same_sites_in_the_perfect_film": 1.23}, "number_over_+0.8_eV": {"here": 2, "at_the_same_sites_in_the_perfect_film": 3}}, "rough_addition_to_the_shifts_beside_the_defect_if_it_were_alone,_with_no_background_or_free_carriers,_as_a_point_charge_in_the_film's_calculated_static_permittivity_eV": -0.17, "mean_seconds_for_one_hole_on_16_vCPUs,_with_the_last_two_starting_from_r²SCAN's_orbitals": {"the start in PBEsol": 302, "r²SCAN": 487, "LAK": 732, "HSE06": 2400}, "run_times": ["r²SCAN ground state, with core levels and field gradients, in VASP, 2 runs (180 to 181 atoms): 640 to 749 s each on 16 vCPUs (AMD EPYC, Intel Xeon).", "single points with a core hole in r²SCAN, then LAK, then HSE06, in VASP, 3 runs (181 atoms): 3,468 to 4,755 s each on 16 vCPUs (AMD EPYC, Intel Xeon).", "LAK ground state, with core levels and field gradients, in VASP (181 atoms): 875 s on 16 vCPUs (AMD EPYC).", "HSE06 ground state, with core levels and field gradients, in VASP (181 atoms): 3,633 s on 16 vCPUs (AMD EPYC)."]}